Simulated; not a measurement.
{"formula": "ScZr2B6", "space_group": "P6/mmm", "property": "relaxed structure and formation energy", "method": {"name": "r²SCAN", "program": "dft", "known_error": "On alloys and other crystals with few anions or none in our tests, it missed measured formation enthalpies by 0.05 eV per atom and volumes by 1.5% on average. Its competing phases and elements may have used one too. Put on one zero, their energies agreed within 0.13 meV per atom in nine of ten, but about one magnetic run in fifty ended in another state."}, "notes": ["A learned potential took the relaxation's first steps, and DFT finished it. No distortion of lower symmetry was looked for, except any that an order of spins or orbitals brings, so the crystal may be unstable against one.", "The hull is built from a list of measured and predicted phases of these elements, in the same method. Most of those were relaxed by a learned potential and then loosely by DFT, which in a few left the potential's cell as it was.", "In our tests the cohesive energies of 22 transition metals missed by 0.4 eV per atom on average, and a compound carries its elements' errors in proportion.", "The states at the Fermi level are averaged over about 0.1 eV.", "The formation energy is relative to hcp Sc (ferromagnetic in r²SCAN, unlike the real metal; the moments lower that metal by about 40 meV per Sc atom), ω-Zr (lower in r²SCAN than its usual form) and α-rhombohedral B.", "Our list of phases has no other structure of this formula, so none was compared."], "values": {"formation_energy_eV_per_atom": -1.022, "energy_above_hull_meV_per_atom": 0, "cohesive_energy_eV_per_atom": 6.86, "band_gap_eV": 0.0, "states_at_fermi_level_per_eV_per_atom": 0.17, "unenhanced_sommerfeld_coefficient_mJ_per_K2_per_mol_of_atoms": 0.39, "density_g_per_cm3": 5.29, "volume_Å3_per_atom": 10.2, "magnetic_order": "none", "dimensions_of_bonding": 3, "is_polar": false, "nearest_neighbours_Å": {"B–B": 1.82, "Sc–B": 2.54, "Zr–B": 2.54}, "neighbours": {"Sc": "12 B at 2.54 Å, 6 Zr at 3.16 Å and 2 Sc at 3.54 Å", "Zr": "12 B at 2.54 Å, 3 Sc at 3.16 Å and 5 Zr (3 at 3.16 and 2 at 3.54 Å)", "B": "3 B (2 at 1.82 and 1 at 1.84 Å), 2 Sc at 2.54 Å and 4 Zr at 2.54 Å"}, "lowest_mixture_of_other_formulas": [{"formula": "ScZrB4", "space_group": "Immm", "share_of_atoms": 0.667, "formation_energy_eV_per_atom": -0.99, "structure_is_from": "OQMD"}, {"formula": "ZrB2", "space_group": "P6/mmm", "share_of_atoms": 0.333, "formation_energy_eV_per_atom": -1.063, "structure_is_from": "the Materials Project"}], "energy_above_that_mixture_meV_per_atom": -8}, "structure": {"cell": {"a": 5.471, "c": 3.54}, "sites": [["Sc", "1a", 0, 0, 0], ["Zr", "2c", "1/3", "2/3", 0], ["B", "6k", 0.3322, 0, 0.5]], "relaxed_in": "r²SCAN", "before_relaxation": {"source": "a calculated one from the Alexandria database", "space_group": "P6/mmm", "cell": {"a": 5.482, "c": 3.545}, "sites": [["Sc", "1a", 0, 0, 0], ["Zr", "2c", "1/3", "2/3", 0], ["B", "6k", 0.332, 0, 0.5]]}}, "notes_on_the_results": {"notes": ["The relaxed crystal is itself among the listed phases, one from Alexandria.", "No lower state came from starting with parallel or opposed spins."]}, "run_times": {"relaxation_and_ground_state": ["The learned potential PET-MAD, first guess at the structure, which DFT may not use (9 atoms): 11 s on 4 vCPUs (Intel Xeon).", "r²SCAN single point, 8 runs: from 6 s (9 atoms, 490 k-points, light settings) to 15 s (18 atoms, 245 k-points, spin-polarised, light settings) on 4 vCPUs (AMD EPYC), summing to 71 s.", "r²SCAN single point, 2 runs (18 atoms, 240 k-points, spin-polarised, light settings): 9 to 10 s each on 16 vCPUs (AMD EPYC).", "r²SCAN relaxation (9 atoms, 539 k-points, 6 steps): 14 s on 4 vCPUs (AMD EPYC).", "r²SCAN relaxation (9 atoms, 1,134 k-points, 4 steps): 6 s on 16 vCPUs (AMD EPYC).", "r²SCAN single point with band energies (9 atoms, 539 k-points, bands at 204 k-points): 12 s on 4 vCPUs (AMD EPYC).", "Together these used 14 vCPU-minutes."]}}